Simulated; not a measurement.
{"material": "amorphous SiO₂/largely crystalline HfO₂ with an oxide layer of 75% Ba and 25% V", "family": "dipole layers between amorphous silica and largely crystalline hafnia", "design": {"dopant": "V", "codopant": "Ba", "share": 75}, "added_cations_1e14_per_cm2": {"Ba": 5.44, "V": 1.81}, "method": "Learned potentials made this structure. NEP89 quenched the two films, and PET-MAD relaxed them, and then, with every mass set to 25 u, melted the middle of the stack at 5000 K, held it at 3200 K for 4.5 ps, cooled it to 1400 K in 9 ps and then to 100 K, and relaxed it. r²SCAN at 500 eV (PAW, Γ point, dipole correction) then relaxed it for up to 12 steps, towards 0.12 eV/Å. Atoms tagged 0 stayed where the potentials put them, and those tagged 2 moved as one body. The undoped stacks' and crystalline oxides' values were calculated beforehand in the DFT code, with the same PAW files. A threshold shift is the vacuum step of a blank, which is the same stack with a layer of HfO₂, less this stack's.", "check_against_measurements": "This method missed its check: for six elements, differences between mean shifts were 0.32 V off, where 0.25 was allowed and predicting no change gives 0.44. That supports a large change's direction, and not its size. The other quantities are unchecked. No measured shift was compared for Ba. No measured shift was compared for V.", "limits": "There is no silicon channel, gate metal or fixed charge, and the layer was put at the interface by hand. The potentials have no explicit long-range electrostatics. PET-MAD's energies favour large dipoles more than r²SCAN's do, so it probably exaggerates differences between layers. The slab's free faces can set its gap. The melt's height is fixed by an assumed volume for each oxide, which the added thickness mostly repeats.", "note": "This is one small glass. Its step scatters from glass to glass by 0.6 to 1.2 V, depending on the layer, so only the mean of many is a prediction. A state's shares are as the DFT code divides it among the atoms, and another division would give other shares.", "zero_of_the_shifts": "The blank only adds HfO₂ to HfO₂, which should shift nothing, yet its vacuum step lies 0.26 ± 0.05 V from that of the stack with no layer, for an unknown cause. So the zero of these shifts is unsure by about that much, and those from the blank were mostly more negative than the measured ones.", "threshold_shift_of_all_cells_V": {"mean": -1.229, "standard_error": 0.091, "cells": 128, "mean_from_the_stack_with_no_layer": -0.965}, "r2SCAN": {"vacuum_step_hafnia_less_silica_eV": 1.56, "slab_gap_eV": 1.446, "highest_filled_state_shares": {"O": 0.95, "Si": 0.0, "Hf": 0.05, "Ba": 0.0, "V": 0.0}, "lowest_empty_state_shares": {"O": 0.28, "Si": 0.02, "Hf": 0.0, "Ba": 0.01, "V": 0.69}, "threshold_shift_V": -2.526, "largest_force_left_eV_per_angstrom": 0.32, "dopants": {"Ba": {"effective_coordination_number": 5.45, "oxygen_bond_angstrom": 2.711, "share_of_its_oxygens_on_Si": 0.52, "share_of_its_oxygens_on_Hf": 0.52}, "V": {"effective_coordination_number": 3.56, "oxygen_bond_angstrom": 1.688, "share_of_its_oxygens_on_Si": 0.5, "share_of_its_oxygens_on_Hf": 0.0}}, "Si_O_Si_bridges": 41, "oxygens_on_one_Si": 14, "O_O_bonds": 0}, "HSE06_on_that_structure": {"vacuum_step_hafnia_less_silica_eV": 1.489, "slab_gap_eV": 2.718}, "structure_from_the_learned_potentials": {"cell_angstrom": [10.5, 10.5, 30.0], "elements": "O Si Si Si O O O Si O O O O O O O Si O O Si Si O O Si O O Si O O Si O Si O Si O Si O O O Si O O O O O Si Si O O O Si O O O O Si O O Si O O O O O Si O Si O Si Si Si O O O O Hf O O O Hf Hf O Hf O Hf Hf O O Hf O O O O Hf O O O O Hf Hf O O O Hf O O Hf O O O O Hf O Hf Hf O O Hf Hf Hf O O O O O O O O O Hf O O Hf Hf Hf Hf O O O O Hf O O O O O O O O Ba V Ba Ba O O V Ba O O Ba O Ba O O", "tags": "0001010110010101001110110111000101111000000100001001010101111010110001011212121111122222121211121222222211212221121212112122121111212212112221111111111111111111111", "positions_angstrom": [[7.743, 0.365, 5.653], [9.655, 6.299, 8.272], [7.18, 1.645, 6.528], [8.545, 7.272, 11.038], [1.966, 5.513, 5.856], [2.663, 4.251, 9.685], [10.245, 7.582, 7.487], [2.202, 8.689, 10.255], [0.38, 1.744, 11.266], [6.762, 8.245, 5.459], [7.498, 1.3, 8.107], [8.809, 8.785, 11.668], [8.402, 5.485, 7.622], [7.608, 0.299, 14.614], [0.429, 5.288, 8.194], [7.816, 2.09, 17.464], [3.124, 0.401, 6.88], [3.268, 7.054, 7.618], [10.279, 5.949, 16.67], [2.037, 5.405, 10.698], [6.992, 7.194, 10.67], [9.973, 4.476, 5.902], [5.6, 6.563, 11.149], [5.096, 7.342, 12.46], [5.882, 6.712, 7.446], [9.499, 4.719, 11.441], [7.024, 10.191, 10.251], [10.069, 1.408, 13.879], [1.796, 0.036, 7.75], [5.55, 1.588, 6.329], [4.544, 6.226, 8.204], [3.566, 9.067, 11.032], [3.195, 3.532, 8.296], [9.369, 7.003, 9.693], [9.75, 1.975, 12.44], [8.93, 1.875, 16.257], [8.538, 4.34, 10.249], [1.057, 1.199, 8.644], [6.973, 10.341, 8.655], [4.412, 6.795, 5.32], [4.245, 4.676, 7.822], [9.366, 8.758, 5.468], [4.045, 2.17, 8.405], [5.781, 5.016, 11.662], [7.913, 9.271, 6.048], [8.308, 4.665, 6.224], [7.144, 5.593, 5.421], [2.264, 9.379, 8.795], [9.372, 3.535, 12.566], [2.872, 6.86, 6.04], [5.365, 10.351, 8.297], [4.684, 6.479, 9.799], [7.734, 9.245, 7.697], [4.657, 4.459, 14.259], [6.051, 6.814, 5.834], [9.473, 0.078, 9.774], [7.751, 3.126, 6.198], [8.471, 10.232, 11.002], [1.082, 9.751, 10.87], [1.934, 7.054, 10.328], [2.578, 8.171, 13.5], [1.903, 3.441, 7.284], [9.049, 6.191, 12.142], [0.908, 4.65, 6.761], [0.562, 4.932, 11.098], [9.066, 0.749, 15.042], [0.64, 10.018, 6.779], [0.274, 8.526, 6.288], [4.538, 0.976, 7.447], [0.482, 0.602, 10.11], [1.712, 7.989, 5.65], [10.002, 10.035, 15.583], [8.743, 2.017, 18.814], [2.26, 5.769, 22.859], [7.86, 2.417, 20.606], [10.234, 2.274, 22.652], [6.809, 9.266, 19.23], [2.261, 9.27, 22.862], [2.947, 5.772, 20.569], [5.369, 4.123, 18.872], [8.436, 1.088, 11.892], [7.912, 5.733, 20.68], [9.569, 9.417, 19.205], [3.727, 9.268, 24.259], [6.391, 0.525, 23.158], [7.507, 2.276, 22.86], [4.979, 5.774, 22.675], [6.391, 7.523, 23.158], [1.133, 5.24, 16.054], [5.022, 0.522, 24.632], [6.781, 7.495, 21.035], [7.837, 4.025, 24.676], [8.208, 9.114, 20.617], [3.979, 3.916, 20.418], [9.67, 5.1, 17.912], [7.504, 9.275, 22.863], [1.445, 5.884, 19.173], [3.727, 2.268, 24.26], [8.984, 2.273, 24.24], [10.276, 7.524, 24.607], [7.836, 0.526, 24.675], [10.232, 5.773, 22.652], [3.726, 5.768, 24.257], [4.979, 9.274, 22.676], [1.879, 0.595, 21.034], [3.363, 1.978, 20.764], [2.579, 7.518, 24.676], [7.605, 0.499, 21.131], [2.579, 4.019, 24.675], [5.022, 7.52, 24.633], [1.147, 0.519, 23.14], [1.504, 7.614, 21.057], [0.405, 7.81, 19.244], [1.147, 4.018, 23.138], [3.692, 1.542, 18.804], [2.578, 0.518, 24.68], [0.307, 4.234, 19.366], [8.984, 5.772, 24.24], [2.456, 3.794, 16.685], [1.491, 4.056, 21.039], [10.277, 4.02, 24.608], [9.164, 6.297, 15.529], [10.274, 0.523, 24.608], [5.022, 4.022, 24.634], [4.204, 5.891, 18.949], [4.98, 2.275, 22.677], [4.534, 0.364, 20.894], [4.375, 3.996, 17.146], [2.994, 9.257, 20.584], [4.001, 7.515, 20.793], [2.262, 2.267, 22.862], [5.458, 7.519, 19.108], [1.146, 7.52, 23.138], [8.983, 9.273, 24.24], [5.397, 0.399, 19.008], [7.506, 5.774, 22.861], [9.148, 4.078, 20.519], [6.768, 5.669, 19.056], [7.837, 7.523, 24.674], [6.391, 4.024, 23.158], [10.232, 9.273, 22.652], [1.367, 3.076, 18.182], [2.58, 2.187, 15.715], [6.7, 4.076, 21.133], [4.551, 9.985, 13.541], [9.26, 7.185, 20.358], [2.97, 5.245, 12.035], [6.125, 2.268, 19.609], [8.015, 8.938, 16.941], [4.383, 4.33, 12.648], [6.687, 5.527, 15.896], [1.082, 0.6, 17.523], [4.558, 2.743, 12.251], [0.136, 7.462, 17.248], [3.93, 8.708, 12.747], [0.115, 7.963, 14.178], [6.969, 3.454, 17.331], [6.677, 0.864, 17.379], [5.097, 1.578, 15.099], [4.286, 9.216, 18.862], [6.623, 2.875, 10.397], [5.968, 7.497, 17.209], [1.788, 9.179, 19.016]]}, "structure_after_r2SCAN": {"cell_angstrom": [10.5, 10.5, 30.0], "elements": "O Si Si Si O O O Si O O O O O O O Si O O Si Si O O Si O O Si O O Si O Si O Si O Si O O O Si O O O O O Si Si O O O Si O O O O Si O O Si O O O O O Si O Si O Si Si Si O O O O Hf O O O Hf Hf O Hf O Hf Hf O O Hf O O O O Hf O O O O Hf Hf O O O Hf O O Hf O O O O Hf O Hf Hf O O Hf Hf Hf O O O O O O O O O Hf O O Hf Hf Hf Hf O O O O Hf O O O O O O O O Ba V Ba Ba O O V Ba O O Ba O Ba O O", "tags": "0001010110010101001110110111000101111000000100001001010101111010110001011212121111122222121211121222222211212221121212112122121111212212112221111111111111111111111", "positions_angstrom": [[7.743, 0.365, 5.653], [9.655, 6.299, 8.272], [7.18, 1.645, 6.528], [8.563, 7.177, 11.054], [1.966, 5.513, 5.856], [2.647, 4.27, 9.669], [10.245, 7.582, 7.487], [2.23, 8.69, 10.267], [0.399, 1.72, 11.256], [6.762, 8.245, 5.459], [7.498, 1.3, 8.107], [8.788, 8.696, 11.632], [8.402, 5.485, 7.622], [7.96, -0.237, 14.638], [0.429, 5.288, 8.194], [8.226, 1.481, 17.49], [3.124, 0.401, 6.88], [3.268, 7.054, 7.618], [10.503, 5.344, 16.648], [2.026, 5.411, 10.703], [7.042, 7.042, 10.581], [9.973, 4.476, 5.902], [5.638, 6.486, 11.118], [5.201, 7.324, 12.402], [5.882, 6.712, 7.446], [9.52, 4.597, 11.483], [7.048, 10.184, 10.244], [10.229, 1.161, 13.853], [1.796, 0.036, 7.75], [5.55, 1.588, 6.329], [4.544, 6.226, 8.204], [3.616, 9.054, 10.991], [3.195, 3.532, 8.296], [9.417, 6.942, 9.712], [9.826, 1.85, 12.5], [9.366, 1.233, 16.319], [8.588, 4.159, 10.289], [1.057, 1.199, 8.644], [6.973, 10.341, 8.655], [4.412, 6.795, 5.32], [4.245, 4.676, 7.822], [9.366, 8.758, 5.468], [4.045, 2.17, 8.405], [5.756, 4.931, 11.608], [7.913, 9.271, 6.048], [8.308, 4.665, 6.224], [7.144, 5.593, 5.421], [2.264, 9.379, 8.795], [9.454, 3.423, 12.643], [2.872, 6.86, 6.04], [5.365, 10.351, 8.297], [4.679, 6.476, 9.788], [7.734, 9.245, 7.697], [4.687, 4.158, 14.128], [6.051, 6.814, 5.834], [9.492, 0.026, 9.788], [7.751, 3.126, 6.198], [8.492, 10.159, 11.024], [1.115, 9.742, 10.876], [1.926, 7.056, 10.324], [2.963, 8.402, 13.664], [1.903, 3.441, 7.284], [9.027, 6.067, 12.144], [0.908, 4.65, 6.761], [0.568, 4.906, 11.119], [9.427, 0.231, 15.003], [0.64, 10.018, 6.779], [0.274, 8.526, 6.288], [4.538, 0.976, 7.447], [0.495, 0.576, 10.118], [1.712, 7.989, 5.65], [10.431, 9.516, 15.391], [9.21, 1.554, 18.815], [2.668, 5.159, 22.806], [8.266, 1.869, 20.624], [10.641, 1.664, 22.6], [7.285, 8.495, 19.124], [2.669, 8.66, 22.809], [3.304, 5.173, 20.504], [5.621, 3.451, 18.766], [8.482, 1.003, 11.935], [8.203, 5.131, 20.602], [10.015, 8.885, 19.264], [4.134, 8.658, 24.206], [6.799, -0.084, 23.104], [7.914, 1.667, 22.807], [5.386, 5.165, 22.622], [6.799, 6.913, 23.105], [1.37, 4.713, 15.954], [5.429, -0.088, 24.579], [7.133, 6.867, 20.99], [8.245, 3.416, 24.623], [8.602, 8.444, 20.584], [4.378, 3.351, 20.401], [9.979, 4.442, 17.876], [7.911, 8.665, 22.81], [1.751, 5.276, 19.136], [4.134, 1.658, 24.206], [9.391, 1.664, 24.187], [10.683, 6.914, 24.554], [8.243, -0.084, 24.622], [10.64, 5.163, 22.599], [4.133, 5.159, 24.204], [5.386, 8.664, 22.623], [2.179, 0.008, 20.887], [3.655, 1.429, 20.668], [2.986, 6.908, 24.623], [7.672, -0.144, 20.905], [2.986, 3.409, 24.622], [5.43, 6.91, 24.58], [1.554, -0.091, 23.087], [1.868, 7.029, 20.991], [0.79, 7.223, 19.213], [1.554, 3.409, 23.085], [4.342, 1.096, 18.771], [2.986, -0.092, 24.627], [0.638, 3.628, 19.36], [9.391, 5.163, 24.187], [2.701, 3.262, 16.623], [1.898, 3.398, 20.963], [10.685, 3.41, 24.555], [9.391, 5.723, 15.522], [10.682, -0.087, 24.555], [5.43, 3.412, 24.581], [4.499, 5.262, 18.837], [5.387, 1.666, 22.624], [4.784, -0.188, 20.93], [4.658, 3.406, 16.98], [3.372, 8.684, 20.513], [4.362, 6.906, 20.689], [2.669, 1.657, 22.809], [5.78, 6.893, 19.004], [1.554, 6.91, 23.085], [9.39, 8.663, 24.187], [6.049, -0.227, 19.297], [7.913, 5.164, 22.808], [9.523, 3.526, 20.557], [7.054, 5.002, 18.962], [8.244, 6.913, 24.621], [6.799, 3.414, 23.105], [10.639, 8.663, 22.6], [1.769, 2.501, 18.194], [2.801, 1.649, 15.7], [7.092, 3.473, 21.102], [4.999, 10.078, 13.285], [9.588, 6.571, 20.246], [2.941, 5.296, 12.054], [6.639, 1.766, 19.522], [8.344, 8.33, 16.796], [4.317, 4.229, 12.543], [6.913, 4.913, 15.842], [1.235, 0.044, 17.672], [4.339, 2.725, 11.905], [0.402, 6.862, 17.209], [4.194, 8.812, 12.681], [0.76, 7.334, 14.436], [7.252, 2.728, 17.143], [7.208, 0.169, 17.528], [5.322, 0.984, 15.669], [4.78, 8.718, 18.908], [6.658, 2.692, 10.579], [6.244, 6.912, 17.09], [2.227, 8.522, 18.881]]}, "run_times": ["melt and quench of 2 cells with the learned potential PET-MAD, 64 runs (163 atoms): 2,195 to 5,053 s each on 4 vCPUs (AMD EPYC, Intel Xeon).", "r²SCAN relaxation, 128 runs (163 atoms): 127 to 901 s each on 16 vCPUs (AMD EPYC, Intel Xeon).", "HSE06 single point, 4 runs (163 atoms): 440 to 866 s each on 16 vCPUs (AMD EPYC, Intel Xeon)."]}